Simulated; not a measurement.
{"formula": "Y4Ag3Al", "space_group": "Pmm2", "property": "Bader charges", "method": {"name": "r²SCAN, with Bader's analysis of the density", "program": "our DFT code", "known_error": "In our tests on over 100 crystals, our DFT code's and VASP's mean charges of an element differed by 0.01 e in the median, and by about 0.3 e at most, in perchlorates, where our DFT code's match a calculation with all the electrons."}, "notes": ["Sites are numbered by element in the order of the structure's list, and are given only where an element's atoms differ by 0.05 e or more.", "A Bader charge is not an oxidation state: in a salt it's usually smaller, and in an alloy it also counts how the atoms share the space.", "Our own script averages the atoms' charges, and gives any maximum of the density on a bond between two like atoms of a non-metal or metalloid to those atoms.", "Electrons between the atoms, as in an electride, count as an atom's unless the density has a maximum there."], "caution": "The crystal's structure or ground state is in some doubt; see the notes after the results.", "values": {"mean_charges_e": {"Y": 1.54, "Ag": -1.64, "Al": -1.27}, "charges_of_unlike_sites_e": {"Y1": 1.48, "Y2": 1.55, "Y3": 1.58, "Y4": 1.56, "Ag1": -1.56, "Ag2": -1.59, "Ag3": -1.75}, "mean_basin_volumes_Å3": {"Y": 18.3, "Ag": 31.4, "Al": 30.3}}, "structure": {"cell": {"a": 3.746, "b": 4.687, "c": 11.267}, "sites": [["Y", "1a", 0, 0, 0], ["Y", "1b", 0, 0.5, 0.2986], ["Y", "1c", 0.5, 0, 0.5067], ["Y", "1d", 0.5, 0.5, 0.7916], ["Ag", "1a", 0, 0, 0.725], ["Ag", "1b", 0, 0.5, 0.571], ["Ag", "1c", 0.5, 0, 0.2215], ["Al", "1d", 0.5, 0.5, 0.0743]], "relaxed_in": "r²SCAN", "starting_structure": "a calculated one from the Alexandria database"}, "ground_state": {"method": "r²SCAN", "program": "our DFT code", "energy_above_hull_meV_per_atom": 42, "magnetic_order": "ferromagnetic", "kind_of_order_is_decided_in_this_method": false}, "notes_on_the_results": {"notes": ["The remaining notes are on the crystal's structure and ground state.", "Another structure of this formula, one from Alexandria in space group P4/mmm, lies 36 meV per atom below the crystal.", "The magnetic order is undecided, since the lowest states are too close to rank with confidence. DFT often gives a metal weak moments that the real one lacks, so this one's may not be real."]}, "run_times": {"this_property": ["Our DFT code, r²SCAN single point with Bader charges (8 atoms, 480 k-points, spin-polarised): 79 s on 16 vCPUs (Intel Xeon)."]}}